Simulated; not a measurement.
{"formula": "MnTi3Se6", "space_group": "R-3", "property": "magnetocrystalline anisotropy and orbital moments", "method": {"name": "r²SCAN with spin–orbit coupling, in the projected form, by second variation, summed by tetrahedra", "program": "dft", "known_error": "On 20 ferromagnetic metals in our tests, given their measured structures and orders, it had the measured easy direction for 16 and the anisotropy constant within a factor of two for 10, but another order can reverse its sign. r²SCAN has no unique form for spins that can tilt. On 60 random magnets with small cells, in the DFT code but with smearing, older PAW data and coarser k-meshes, the spin–orbit part in its multicollinear form, which we trust less, differed from the projected form's by a median of 21%, and had the other sign for 6. In the projected form, second variation came within 10% of self-consistent runs for 56 of the 58 of those that had both."}, "notes": ["The anisotropy is for 0 K, and includes the dipolar energy. We haven't tested the orbital moments against measurements.", "An element's sites are numbered as they come in the structure.", "The remaining notes are on the crystal's structure and ground state.", "Without a U, r²SCAN can turn an insulating sulfide or selenide with moments into a metal, as r²SCAN did GaV₄S₈ in our tests, though most such metals had no gap in HSE06 either.", "r²SCAN can give a metal moments that are too large, or that the real one lacks, and can choose the wrong order."], "structure": {"cell": {"a": 6.254, "c": 18.717}, "sites": [["Mn", "3a", 0, 0, 0], ["Ti", "3b", 0, 0, 0.5], ["Ti", "6c", 0, 0, 0.1673], ["Se", "18f", -0.0009, 0.3357, 0.9148]], "relaxed_in": "r²SCAN", "starting_structure": "a calculated one from the Alexandria database"}, "values": {"anisotropy_constant_MJ_per_m3": -0.47, "anisotropy_energy_meV_per_magnetic_atom": -0.62, "easy_plane_at_right_angles_to": "c", "direction_is_clear_of_the_k_point_error": true, "spin_magnetisation_T": 0.17, "orbital_moments_μB": {"spins along c": {"Mn": 0.011, "Ti1": -0.004, "Ti2": -0.003, "Se": 0.002}, "spins along a": {"Mn": 0.02, "Ti1": -0.006, "Ti2": -0.011, "Se": 0.002}}}, "ground_state": {"method": "r²SCAN", "program": "dft", "energy_above_hull_meV_per_atom": 1, "magnetic_order": "ferrimagnetic"}, "notes_on_the_results": {"notes": ["Spin–orbit coupling is added to the collinear state by second variation. In r²SCAN the spin moments within atomic spheres are Mn 4.19, Ti1 −0.41, Ti2 −0.46, Se 0.04 μB. The magnetic atoms are taken to be those of Mn.", "The spins lie in the plane at right angles to c. Along c they cost 0.62 meV per magnetic atom more, so K = −0.47 MJ/m³, to within about 0.02 from the k-points and how they are summed.", "In meV per magnetic atom, the energy along a less that along c is made of −0.56 from spin–orbit coupling in second variation with smearing, −0.02 from removing the smearing and −0.04 from the dipolar fields between the atoms (without a sample's shape). Half the change in each element's spin–orbit energy is Mn −0.18, Ti −0.06, Se −0.31. That splits what two elements cause together equally between them, and would add up to the first part if second order were exact.", "Orbital moments are means over a site's atoms, projected on orthogonalised (Löwdin) atomic orbitals, in second variation, and positive where parallel to the atom's spin.", "The anisotropy field 2|K|/M would be 7.1 T, but no field, magnetic hardness or energy product is given as a value where μ₀M is under 0.2 T.", "The dipolar part is summed over the spin density of the run without spin–orbit coupling. It leaves out each atom's field on itself, taking an atom to be all the points that lie nearest to it.", "In its projected form, r²SCAN sees the spin density only along the direction that is being tested, so a tilt of the spins away from that direction has no exchange field.", "The finest k-mesh has 1,600 points. The directions' energies are summed on it by tetrahedra, which have no smearing but converge more slowly with the k-mesh. The density, the spin and orbital moments and the elements' shares have a Gaussian smearing of 0.1 eV. The PAW data and the cutoff, of 528 eV, are the defaults of the DFT code."]}, "run_times": {"this_property": ["r²SCAN single point (10 atoms, 200 k-points, spin-polarised): 28 s on 4 vCPUs (Intel Xeon).", "NumPy and SciPy, dipolar sum over the spin density: 5 s on 4 vCPUs (Intel Xeon).", "r²SCAN single point with force-theorem magnetic anisotropy, continued from the converged state, 2 runs (10 atoms, 200 k-points, spin-polarised): 66 s and 3.8 min (1,600-point k-mesh for the non-self-consistent bands) on 4 vCPUs (Intel Xeon).", "Together these used 22 vCPU-minutes."]}}